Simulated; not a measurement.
{"formula": "Mg2Ge", "space_group": "Fm-3m", "property": "the gap in a hybrid made for molecules, with unscreened exchange at long range", "method": {"name": "a long-range corrected hybrid, starting from the crystal as relaxed in r²SCAN", "program": "dft", "settings": {"hybrid": "CAM-B3LYP"}, "run_in": "CAM-B3LYP", "as_run": ["The DFT code calculated the crystal as relaxed in r²SCAN, with no atom moved, in CAM-B3LYP, which has 19% exact exchange at short range and 65% at long range, with parameters fitted to molecules."], "in_general": "CAM-B3LYP (Yanai et al., 2004) and LC-ωPBE (Vydrov and Scuseria, 2006) lack a crystal's screening. Spin–orbit coupling and zero-point motion are left out. Allowing for those, in our tests CAM-B3LYP's gaps were 1 to 3 eV too wide in semiconductors and main-group oxides, and LC-ωPBE's 4 to 5, reaching 5 and 7 with partly filled d shells. CAM-B3LYP was within about 1 eV in alkali halides and alkaline-earth fluorides. The DFT code gives the levels and the moments. Our own scripts find the band edges, taking levels between the k-mesh's points from a like hybrid of shorter range."}, "notes": ["The DFT code calculated the crystal as relaxed in r²SCAN, with no atom moved, in CAM-B3LYP, which has 19% exact exchange at short range and 65% at long range, with parameters fitted to molecules."], "structure": {"cell": {"a": 6.367}, "sites": [["Mg", "8c", 0.25, 0.25, 0.25], ["Ge", "4a", 0, 0, 0]], "relaxed_in": "r²SCAN", "starting_structure": "a measured one from the Crystallography Open Database"}, "values": {"band_gap_by_CAM-B3LYP_in_eV": 2.96}, "notes_on_the_results": {"notes": ["Band gap (CAM-B3LYP): 2.96 eV, indirect, from Γ to X. The least direct gap is 4.09 eV, at Γ. r²SCAN's own gap is 0.44 eV, and its least direct gap is 1.67 eV."]}, "run_times": {"this_calculation": ["CAM-B3LYP single point (3 atoms, 6×6×6 k-mesh): 5 s on 16 vCPUs (Intel Xeon).", "The DFT code, double-range-separated hybrid single point with band energies (3 atoms, 6×6×6 k-mesh, bands at 1 k-point): 6 s on 16 vCPUs (Intel Xeon).", "Together these used 2.9 vCPU-minutes."]}}